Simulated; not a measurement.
{"formula": "Pu3Si2", "space_group": "P2_1/c", "property": "electric field gradients and quadrupole couplings", "method": {"name": "r²SCAN", "program": "dft", "known_error": "In our tests on 74 crystals, none a known magnet or with a U, 83 quadrupole couplings lay typically 10% from the measured ones, but small ones can be far off, and in four salts with nearly degenerate d orbitals Fe's Mössbauer splittings were mostly 1.6 to 3 times too large."}, "notes": ["The gradients are for atoms at rest. Vzz is the tensor's principal value of largest size. A site's number counts its element's sites in the structure's order.", "Spin–orbit coupling is left out, which can move the gradients at and beside Pu. In our tests it moved some heavy elements' by next to nothing, and Bi's in Bi₂Se₃ by over half.", "The gradients are those of the magnetic state, whose order, uneven filling of the orbitals or slight distortion can give a site a gradient or an asymmetry that the structure's symmetry forbids. Where it makes a site's atoms differ, the largest is given.", "The remaining notes are on the crystal's structure and ground state.", "The crystal's structure is within 0.1 Å of space group P4/mnc.", "A partly filled 5f shell has several states in r²SCAN, and a calculation can end in one that is up to 0.1 eV per atom above the lowest, with another gap and another ranking of the magnetic orders. In our tests, r²SCAN's volumes for metals with moments on plutonium ran from 6% too small to 10% too large. An order of the 5f electrons can distort a crystal far more here than it really does: in our tests it strained a cubic one by 3.5%.", "The ground state's moments on plutonium are the spins alone, without the orbital moments that spin–orbit coupling brings. The real moments on plutonium, and their order, may be quite different, and in many such metals they vanish.", "DFT can miss strong correlation in the 5f bands of plutonium, so the real states at the Fermi level may be quite different.", "r²SCAN can give a metal moments that are too large, or that the real one lacks, and can choose the wrong order."], "caution": "The crystal's structure or ground state is in some doubt; see the notes after the results.", "structure": {"cell": {"a": 7.543, "b": 7.534, "c": 11.178, "beta": 132.25}, "sites": [["Pu", "4e", 0.1605, 0.191, 0.4979], ["Pu", "4e", 0.2826, 0.0019, 0.2829], ["Pu", "4e", 0.3114, 0.6621, 0.5018], ["Si", "4e", 0.137, 0.1125, 0.7496], ["Si", "4e", 0.3626, 0.6136, 0.2499]], "relaxed_in": "r²SCAN", "starting_structure": "a calculated one from the Materials Project"}, "values": {"sites": {"Pu1": {"Vzz_1e21_V_per_m2": null}, "Pu2": {"Vzz_1e21_V_per_m2": null}, "Pu3": {"Vzz_1e21_V_per_m2": null}, "Si1": {"Vzz_1e21_V_per_m2": 2.81, "asymmetry": 0.33, "Vzz_axis": "towards a neighbouring Si"}, "Si2": {"Vzz_1e21_V_per_m2": 2.77, "asymmetry": 0.43, "Vzz_axis": "towards a neighbouring Si"}}}, "ground_state": {"method": "r²SCAN", "program": "dft", "energy_above_hull_meV_per_atom": 43, "magnetic_order": "ferromagnetic"}, "notes_on_the_results": {"notes": ["In 10²¹ V/m², Vzz comes out as +32.7 (asymmetry 0.47) at Pu1, +48.0 (asymmetry 0.11) at Pu2 and +34.5 (asymmetry 0.38) at Pu3. That isn't given as a value, since the f shell may be partly filled, and this calculation can't be relied on for which of its orbitals are filled.", "By Löwdin's projections, Si1's p orbital along the axis of Vzz holds 0.82 electrons, and the two across it 0.97 each on average; Si2's p orbital along the axis of Vzz holds 0.82 electrons, and the two across it 0.97 each on average. These counts move charge from anions to cations, so they compare only between sites with like neighbours, and to about 0.03 electron. In our tests an imbalance of under 0.2 electron followed the gradient poorly.", "The remaining notes are on the crystal's structure and ground state.", "The crystal's relaxation began in space group P4/mbm with 10 atoms in the primitive cell, and didn't keep that symmetry.", "Spin–orbit coupling takes the ground state's density of states at the Fermi level from 1.07 to 1.34 per eV per atom. So large a change may come from a sharp peak, and is then unreliable."]}, "run_times": {"this_property": ["r²SCAN single point with electric field gradients, with its SCF unconverged (40 atoms, 120 k-points, spin-polarised): 42 min on 16 vCPUs (AMD EPYC).", "r²SCAN single point with electric field gradients, 2 runs (40 atoms, spin-polarised): 46 min (54 k-points) and 93 min (120 k-points) on 32 vCPUs (Intel Xeon).", "r²SCAN single point, with its SCF unconverged (40 atoms, 128 k-points, spin-polarised): 55 min on 16 vCPUs (AMD EPYC).", "r²SCAN single point (40 atoms, 128 k-points, spin-polarised): 3.2 h on 32 vCPUs (Intel Xeon).", "Together these used 202 vCPU-hours."]}}